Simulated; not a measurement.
{"formula": "AlF3", "space_group": "Cmmm", "property": "band gap under pressure", "method": {"name": "r²SCAN, from cells of slightly less and more volume with the shape and atoms relaxed, at 0 K", "program": "dft", "known_error": "In our tests of r²SCAN on nine mostly stiff crystals without moments, the gap's dE/d ln V was on average 1.0 eV from the measured one and its dE/dP 7 meV per GPa, though a soft crystal's error per GPa can be many times that."}, "notes": ["The remaining notes are on the crystal's structure and ground state.", "The gap of a halide in r²SCAN is typically 25 to 35% too narrow, by our tests."], "caution": "Some of these results are doubtful; see the notes after them.", "structure": {"cell": {"a": 5.273, "b": 10.473, "c": 3.597}, "sites": [["Al", "4i", 0, 0.1346, 0], ["F", "4e", 0.25, 0.25, 0], ["F", "4g", 0.2197, 0, 0], ["F", "4j", 0, 0.1383, 0.5]], "relaxed_in": "r²SCAN", "starting_structure": "a calculated one from the Materials Project"}, "values": {"gap_slope_with_pressure_meV_per_GPa": 59.3, "gap_slope_with_log_volume_eV": -4.67, "least_direct_gap_slope_with_log_volume_eV": null, "hydrostatic_bulk_modulus_GPa": 78.7}, "measured": ["Measured on AlF3 (R-3c): bulk modulus 53.06 GPa (powder, 295 K, diamond-anvil X-ray diffraction)."], "ground_state": {"method": "r²SCAN", "program": "dft", "energy_above_hull_meV_per_atom": 50, "band_gap_eV": 8.65, "magnetic_order": "none"}, "notes_on_the_results": {"notes": ["With 2% less and more volume (steps of 0.02 in ln V), and the shape and atoms relaxed, the pressure changes by +1.64 and −1.51 GPa, which is a bulk modulus of 78.7 GPa. Each 1% of volume changes a by 0.74%, b by 0.05% and c by 0.20%.", "The r²SCAN gap changes by +91 meV when squeezed and by −96 meV when stretched, so dE/d ln V is −4.67 eV and dE/dP is 59.3 meV per GPa.", "The least direct gap changes by +97 meV when squeezed and by −107 meV when stretched. Those make no single slope. The squeezed side alone gives a dE/d ln V of −4.83 eV and the stretched side −5.36, and neither counts as a result.", "The remaining notes are on the crystal's structure and ground state.", "The crystal's relaxation began in space group P-1 with 8 atoms in the primitive cell, and ended within 0.03 Å of the higher symmetry of space group Cmmm.", "The crystal lies 50 meV per atom above another structure of this formula, a measured one (COD 1000467) in space group R-3c."]}, "run_times": {"this_property": ["r²SCAN relaxation in a fixed cell, 7 runs (8 atoms, 396 k-points): from 6 s (2 steps) to 13 s (5 steps) on 16 vCPUs (AMD EPYC), summing to 68 s.", "r²SCAN single point with band energies, 3 runs (8 atoms, 96 k-points, bands at 93 k-points): 14 to 15 s each on 4 vCPUs (AMD EPYC), summing to 43 s.", "Together these used 21 vCPU-minutes."]}}